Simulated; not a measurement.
{"series": "Interstitials in monolayer GaTe", "what_changes": "what is put in", "about": "These values are gathered from the members' own records, and the series may have further members that aren't given here. A pair of members is compared in the methods that have both. The methods disagree on it if two put it in opposite orders, each by more than any stated margin, and it's otherwise too close to tell if one is within that margin. Signs are counted likewise. A percentage is null where the mean size is within the margin. Agreement between methods doesn't show that they're right.", "quantities": [{"quantity": "the neutral defect's formation energy, with every element from its own phase, in eV", "methods_and_checks": ["Plane-wave DFT, of single defects or pairs in free-standing monolayers, in cells of 72 to 252 sites at Γ, with no spin–orbit coupling. Each charge's lowest shape and spin was searched for, and charged cells are corrected to a lone defect. HSE06, r²SCAN+rVV10 and rev-vdW-DF2 are relaxed on their own lattices. The screened hybrid, whose exact exchange follows the sheet's screening, is a single point on HSE06's structure. X_Y is X on a site of Y, v a vacancy, ad an adatom and i an interstitial. The levels missed their lab check, by about 15% of the gap against 12 that were measured on substrates, and ordered those no better than chance. HSE06's type of doping was right in 24 of 26 cases. No formation energy was checked against a measurement."], "members": [{"member": "H_i", "HSE06": 1.39, "r²SCAN+rVV10": 1.37, "rev-vdW-DF2": 1.18}, {"member": "C_i", "HSE06": 3.81, "r²SCAN+rVV10": 3.76, "rev-vdW-DF2": 3.59}, {"member": "Ni_i", "note": "Its reservoir is a metal that HSE06 suits poorly.", "HSE06": 0.68, "r²SCAN+rVV10": 0.83, "rev-vdW-DF2": 0.77}, {"member": "Cu_i", "HSE06": 1.68, "r²SCAN+rVV10": 1.92, "rev-vdW-DF2": 1.73}, {"member": "Ga_i", "note": "At the charge 0 the same atoms were 0.2 eV lower as another defect, in HSE06, which isn't counted.", "HSE06": 2.05, "r²SCAN+rVV10": 2.09, "rev-vdW-DF2": 1.7}, {"member": "Te_i", "note": "At the charge 0 the same atoms were 0.1 eV lower as another defect, in r²SCAN+rVV10, which isn't counted.", "HSE06": 1.32, "r²SCAN+rVV10": 1.45, "rev-vdW-DF2": 1.29}], "agreement": {"margin": 0.1, "all methods": {"on_each_member's_sign": {"agree": 6, "disagree": 0}, "on_each_pair's_order": {"agree": 13, "disagree": 0, "too_close_to_tell": 2}}, "r²SCAN+rVV10 against HSE06": {"on_each_member's_sign": {"agree": 6, "disagree": 0}, "on_each_pair's_order": {"agree": 14, "disagree": 0, "too_close_to_tell": 1}, "mean_difference": 0.0817, "mean_absolute_difference_as_percent_of_the_mean_size": 5.8, "mean_absolute_difference_in_changes_between_members_as_percent_of_their_mean_size": 11.3}, "rev-vdW-DF2 against HSE06": {"on_each_member's_sign": {"agree": 6, "disagree": 0}, "on_each_pair's_order": {"agree": 13, "disagree": 0, "too_close_to_tell": 2}, "mean_difference": -0.112, "mean_absolute_difference_as_percent_of_the_mean_size": 8.7, "mean_absolute_difference_in_changes_between_members_as_percent_of_their_mean_size": 17.6}}}, {"quantity": "the (+1/0) level, in eV above the middle of each method's own gap", "methods_and_checks": ["Plane-wave DFT, of single defects or pairs in free-standing monolayers, in cells of 72 to 252 sites at Γ, with no spin–orbit coupling. Each charge's lowest shape and spin was searched for, and charged cells are corrected to a lone defect. HSE06, r²SCAN+rVV10 and rev-vdW-DF2 are relaxed on their own lattices. The screened hybrid, whose exact exchange follows the sheet's screening, is a single point on HSE06's structure. X_Y is X on a site of Y, v a vacancy, ad an adatom and i an interstitial. The levels missed their lab check, by about 15% of the gap against 12 that were measured on substrates, and ordered those no better than chance. HSE06's type of doping was right in 24 of 26 cases. No formation energy was checked against a measurement."], "members": [{"member": "H_i", "note": "HSE06's gap is 2.17 eV. In HSE06 the charge 0 is never the lowest (negative U).", "HSE06": 0.28, "screened hybrid": 0.28, "r²SCAN+rVV10": 0.2, "rev-vdW-DF2": 0.1}, {"member": "C_i", "note": "HSE06's gap is 2.17 eV.", "HSE06": -0.87, "screened hybrid": -0.82, "r²SCAN+rVV10": -0.87, "rev-vdW-DF2": -0.87}, {"member": "Ni_i", "note": "HSE06's gap is 2.17 eV.", "HSE06": -0.29, "screened hybrid": -0.46, "r²SCAN+rVV10": -0.65, "rev-vdW-DF2": -0.64}, {"member": "Cu_i", "note": "HSE06's gap is 2.17 eV. In HSE06 the charge 0 is never the lowest (negative U).", "HSE06": 0.52, "screened hybrid": 0.47, "r²SCAN+rVV10": 0.49, "rev-vdW-DF2": 0.44}, {"member": "Ga_i", "note": "HSE06's gap is 2.17 eV. At the charge 0 the same atoms were 0.2 eV lower as another defect, in HSE06, which isn't counted. In HSE06 the charge 0 is never the lowest (negative U).", "HSE06": 0.37, "screened hybrid": 0.31, "r²SCAN+rVV10": 0.28, "rev-vdW-DF2": 0.34}, {"member": "Te_i", "note": "HSE06's gap is 2.17 eV. At the charge 0 the same atoms were 0.1 eV lower as another defect, in r²SCAN+rVV10, which isn't counted.", "HSE06": -1.13, "screened hybrid": -1.12, "r²SCAN+rVV10": -1.08, "rev-vdW-DF2": -0.92}], "agreement": {"margin": 0.1, "all methods": {"on_each_member's_sign": {"agree": 5, "disagree": 0, "too_close_to_tell": 1}, "on_each_pair's_order": {"agree": 12, "disagree": 0, "too_close_to_tell": 3}}, "screened hybrid against HSE06": {"on_each_member's_sign": {"agree": 6, "disagree": 0}, "on_each_pair's_order": {"agree": 14, "disagree": 0, "too_close_to_tell": 1}, "mean_difference": -0.0367, "mean_absolute_difference_as_percent_of_the_mean_size": 9.8, "mean_absolute_difference_in_changes_between_members_as_percent_of_their_mean_size": 10.8}, "r²SCAN+rVV10 against HSE06": {"on_each_member's_sign": {"agree": 6, "disagree": 0}, "on_each_pair's_order": {"agree": 14, "disagree": 0, "too_close_to_tell": 1}, "mean_difference": -0.085, "mean_absolute_difference_as_percent_of_the_mean_size": 17.6, "mean_absolute_difference_in_changes_between_members_as_percent_of_their_mean_size": 18.9}, "rev-vdW-DF2 against HSE06": {"on_each_member's_sign": {"agree": 5, "disagree": 0, "too_close_to_tell": 1}, "on_each_pair's_order": {"agree": 12, "disagree": 0, "too_close_to_tell": 3}, "mean_difference": -0.0717, "mean_absolute_difference_as_percent_of_the_mean_size": 24.6, "mean_absolute_difference_in_changes_between_members_as_percent_of_their_mean_size": 27.0}}}, {"quantity": "the (0/-1) level, in eV above the middle of each method's own gap", "methods_and_checks": ["Plane-wave DFT, of single defects or pairs in free-standing monolayers, in cells of 72 to 252 sites at Γ, with no spin–orbit coupling. Each charge's lowest shape and spin was searched for, and charged cells are corrected to a lone defect. HSE06, r²SCAN+rVV10 and rev-vdW-DF2 are relaxed on their own lattices. The screened hybrid, whose exact exchange follows the sheet's screening, is a single point on HSE06's structure. X_Y is X on a site of Y, v a vacancy, ad an adatom and i an interstitial. The levels missed their lab check, by about 15% of the gap against 12 that were measured on substrates, and ordered those no better than chance. HSE06's type of doping was right in 24 of 26 cases. No formation energy was checked against a measurement."], "members": [{"member": "H_i", "note": "HSE06's gap is 2.17 eV. In HSE06 the charge 0 is never the lowest (negative U).", "HSE06": -0.01, "screened hybrid": -0.08, "r²SCAN+rVV10": -0.07, "rev-vdW-DF2": 0.15}, {"member": "C_i", "note": "HSE06's gap is 2.17 eV. At the charge -1 the same atoms were 0.2 eV lower as another defect, in r²SCAN+rVV10's rough search, which isn't counted.", "HSE06": 0.5, "screened hybrid": 0.38, "r²SCAN+rVV10": 0.36, "rev-vdW-DF2": 0.63}, {"member": "Ni_i", "note": "HSE06's gap is 2.17 eV. At the charge -1 the carrier is lower when spread over the cell in r²SCAN+rVV10, where a higher state that holds it is counted.", "HSE06": 1.34, "screened hybrid": 1.3, "r²SCAN+rVV10": 1.3, "rev-vdW-DF2": 1.19}, {"member": "Cu_i", "note": "HSE06's gap is 2.17 eV. At the charge -1 the same atoms were 0.4 eV lower as another defect, in r²SCAN+rVV10's rough search, though against the neutral state the counted one then gained most of that in the main cell. In HSE06 the charge 0 is never the lowest (negative U).", "HSE06": 0.04, "screened hybrid": 0.08, "r²SCAN+rVV10": 0.0, "rev-vdW-DF2": -0.08}, {"member": "Ga_i", "note": "HSE06's gap is 2.17 eV. At the charge 0 the same atoms were 0.2 eV lower as another defect, in HSE06, which isn't counted. In HSE06 the charge 0 is never the lowest (negative U).", "HSE06": 0.31, "screened hybrid": 0.32, "r²SCAN+rVV10": 0.29, "rev-vdW-DF2": 0.26}, {"member": "Te_i", "note": "HSE06's gap is 2.17 eV. At the charge -1 the carrier is lower when spread over the cell in r²SCAN+rVV10, where a higher state that holds it is counted. At the charge 0 the same atoms were 0.1 eV lower as another defect, in r²SCAN+rVV10, which isn't counted. In HSE06 the charge -1 is never the lowest (negative U).", "HSE06": 1.32, "screened hybrid": 1.25, "r²SCAN+rVV10": 1.25, "rev-vdW-DF2": 1.25}], "agreement": {"margin": 0.1, "all methods": {"on_each_member's_sign": {"agree": 4, "disagree": 0, "too_close_to_tell": 2}, "on_each_pair's_order": {"agree": 12, "disagree": 1, "too_close_to_tell": 2}}, "screened hybrid against HSE06": {"on_each_member's_sign": {"agree": 4, "disagree": 0, "too_close_to_tell": 2}, "on_each_pair's_order": {"agree": 12, "disagree": 0, "too_close_to_tell": 3}, "mean_difference": -0.0417, "mean_absolute_difference_as_percent_of_the_mean_size": 9.9, "mean_absolute_difference_in_changes_between_members_as_percent_of_their_mean_size": 9.9}, "r²SCAN+rVV10 against HSE06": {"on_each_member's_sign": {"agree": 4, "disagree": 0, "too_close_to_tell": 2}, "on_each_pair's_order": {"agree": 12, "disagree": 0, "too_close_to_tell": 3}, "mean_difference": -0.0617, "mean_absolute_difference_as_percent_of_the_mean_size": 10.5, "mean_absolute_difference_in_changes_between_members_as_percent_of_their_mean_size": 6.6}, "rev-vdW-DF2 against HSE06": {"on_each_member's_sign": {"agree": 4, "disagree": 0, "too_close_to_tell": 2}, "on_each_pair's_order": {"agree": 13, "disagree": 0, "too_close_to_tell": 2}, "mean_difference": -0.0167, "mean_absolute_difference_as_percent_of_the_mean_size": 19.3, "mean_absolute_difference_in_changes_between_members_as_percent_of_their_mean_size": 21.5}}}]}